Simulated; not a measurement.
{"formula": "LaAl2C2", "space_group": "P-3m1", "property": "relaxed structure and formation energy", "method": {"name": "r²SCAN", "program": "dft", "known_error": "On alloys and other crystals with few anions or none in our tests, it missed measured formation enthalpies by 0.05 eV per atom and volumes by 1.5% on average. Its competing phases and elements may have used any of our builds. Put on one zero, their energies agreed within 0.13 meV per atom in nine of ten, but about one magnetic run in fifty ended in another state."}, "notes": ["The hull is built from a list of measured and predicted phases of these elements, in the same method. Most of those were relaxed by a learned potential and then loosely by DFT, which in a few left the potential's cell as it was.", "The states at the Fermi level are averaged over about 0.1 eV.", "The formation energy is relative to double hcp La, fcc Al and graphite.", "Our list of phases has no other structure of this formula, so none was compared."], "structure": {"cell": {"a": 3.5, "c": 6.601}, "sites": [["La", "1a", 0, 0, 0], ["Al", "2d", "1/3", "2/3", 0.3714], ["C", "2d", "1/3", "2/3", 0.6953]], "relaxed_in": "r²SCAN", "before_relaxation": {"source": "a guess, made by putting other elements into a known structure and scaling its cell", "space_group": "P-3m1", "cell": {"a": 3.633, "c": 6.067}, "sites": [["La", "1a", 0, 0, 0], ["Al", "2d", "1/3", "2/3", 0.3649], ["C", "2d", "1/3", "2/3", 0.725]]}}, "values": {"formation_energy_eV_per_atom": -0.355, "energy_above_hull_meV_per_atom": 0, "cohesive_energy_eV_per_atom": 5.62, "band_gap_eV": 0.0, "states_at_fermi_level_per_eV_per_atom": 0.22, "unenhanced_sommerfeld_coefficient_mJ_per_K2_per_mol_of_atoms": 0.52, "density_g_per_cm3": 5.14, "volume_Å3_per_atom": 14.01, "magnetic_order": "none", "dimensions_of_bonding": 3, "is_polar": false, "nearest_neighbours_Å": {"Al–C": 2.07, "La–C": 2.85}, "neighbours": {"La": "6 C at 2.85 Å, 6 Al at 3.18 Å and 6 La at 3.50 Å [LaC₆ octahedron, angles 76 to 104°]", "Al": "4 C (3 at 2.07 and 1 at 2.14 Å), 3 Al at 2.64 Å and 3 La at 3.18 Å [AlC₄ tetrahedron, angles 102 to 116°]", "C": "4 Al (3 at 2.07 and 1 at 2.14 Å) and 3 La at 2.85 Å"}, "lowest_mixture_of_other_formulas": [{"formula": "LaAl2", "space_group": "Fd-3m", "share_of_atoms": 0.382, "formation_energy_eV_per_atom": -0.541, "structure_is_from": "the Materials Project"}, {"formula": "LaC4", "space_group": "C2/m", "share_of_atoms": 0.364, "formation_energy_eV_per_atom": -0.221, "structure_is_from": "our own calculations"}, {"formula": "Al4C3", "space_group": "R-3m", "share_of_atoms": 0.255, "formation_energy_eV_per_atom": -0.22, "structure_is_from": "the Materials Project"}], "energy_above_that_mixture_meV_per_atom": -11}, "notes_on_the_results": {"notes": ["DFT reaches this structure both by itself and after a learned potential has taken the relaxation's first steps. No distortion of lower symmetry was looked for, except any that an order of spins or orbitals brings, so the crystal may be unstable against one.", "Through its 6 C, La shares edges with 6 La and 6 Al, and corners with 12 Al. Through its 4 C, Al shares edges with 3 La and 3 Al, and corners with 6 La and 6 Al (Al–C–Al 116°).", "The relaxed crystal is itself among the listed phases, one from our own calculations.", "No lower state came from starting with parallel or opposed spins."]}, "run_times": {"relaxation_and_ground_state": ["The learned potential PET-MAD, first guess at the structure, which DFT may not use (5 atoms): 10 s on 4 vCPUs (AMD EPYC).", "r²SCAN single point, 7 runs: from 5 s (5 atoms, 196 k-points, spin-polarised) to 9 s (10 atoms, 288 k-points, spin-polarised, light settings) on 4 vCPUs (AMD EPYC), summing to 47 s.", "r²SCAN single point, 2 runs (10 atoms, 288 k-points, spin-polarised, light settings): 5 to 8 s each on 16 vCPUs (AMD EPYC).", "r²SCAN relaxation, 3 runs (5 atoms): from 6 s (243 k-points, 6 steps) to 7 s (576 k-points, 5 steps) on 4 vCPUs (AMD EPYC), summing to 19 s.", "r²SCAN single point with band energies (5 atoms, 726 k-points, bands at 386 k-points): 9 s on 4 vCPUs (AMD EPYC).", "Together these used 9.1 vCPU-minutes."]}}